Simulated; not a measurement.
{"formula": "InAsSe3", "space_group": "C2/m", "property": "doping limits", "method": {"name": "r²SCAN+rVV10 supercells of the charged native defects, at one k-point, corrected for their size, and set against HSE06's band edges", "program": "VASP 6.6.1, with our DFT code for the band edges and the permittivity, and pydefect 0.10.1 for the correction", "known_error": "Where two crystals' limits differed by 0.75 eV or more, the one with the lower value had reached the higher measured carrier density in 26 of 26 p-type pairs, mostly against three oxides, and 36 of 47 n-type ones, and in wide gaps the limits can be too hopeful by 0.7 eV or more."}, "notes": ["A limit is the Fermi level at which the first of these native defects costs nothing, and says nothing of whether a dopant dissolves or is shallow."], "caution": "Some of these results are doubtful; see the notes after them.", "values": {"host_band_gap_eV": 0.88, "p_type_limit_above_valence_band_eV": null, "n_type_limit_below_conduction_band_eV": 0.03, "growth_for_these_limits": "the best for each doping"}, "structure": {"cell": {"a": 16.908, "b": 3.679, "c": 10.614, "beta": 117.26}, "sites": [["In", "4i", 0.1568, 0, 0.3894], ["As", "4i", 0.441, 0, 0.2337], ["Se", "4i", 0.1451, 0, 0.9233], ["Se", "4i", 0.3182, 0, 0.4097], ["Se", "4i", 0.4313, 0, 0.8148]], "relaxed_in": "r²SCAN+rVV10", "starting_structure": "a calculated one from the Alexandria database"}, "ground_state": {"method": "r²SCAN+rVV10", "program": "our DFT code", "energy_above_hull_meV_per_atom": 102, "magnetic_order": "none"}, "notes_on_the_results": {"notes": ["The limits are from vacancies of In, As and Se; interstitial In, As and Se; the antisites Se on As, Se on In, As on In, In on Se, As on Se and In on As. Net charges are in brackets, with any spin. With its electrons paired, each is taken at its usual charges, or, if it has none, at growing charges of both signs, up to one that is too great for it, and beyond 4 only as far as its ions' full charges lead. Unpaired electrons are tried where one of those states has a level for them. A listed state needn't be the defect's stable one anywhere in the gap, and at a high charge may include carriers that the host traps beside it. The supercell has 50 atoms, and its images lie 10.6 Å apart. There, at one mean-value k-point, away from Γ, VASP relaxed 75 defect structures with PBEsol, and then, with r²SCAN+rVV10, each defect's best at each charge that it held. A relaxation stops, often at its first step in the second functional, once it is predicted to gain under 4 meV more in the first or 8 meV in the second, and that gain is counted. One that runs out of steps may have up to 50 meV left. The size correction (after Kumagai and Oba) uses a static permittivity of 5.8 to 12.4 by axis, from our DFT code's perturbation theory with r²SCAN. That functional gives this crystal a direct gap of only 0.45 eV, so the permittivity is a rough one, from a coarse k-mesh that avoids the points of high symmetry.", "Aligned by the mean electrostatic potential, HSE06's valence-band top lies 0.20 eV below r²SCAN+rVV10's, and its conduction-band bottom 0.29 eV above r²SCAN+rVV10's, whose gap is 0.39 eV with the supercell's settings. The chemical potentials are bounded by the crystal's competing phases, calculated in our DFT code with r²SCAN+rVV10 at 0 K. Any lower form of its own formula is ignored. These energies put the crystal 102 meV per atom above its competing phases of other formulas, so it is taken as level with them, which narrows the chemical potentials' range or fixes them. No growth is in equilibrium with so unstable a crystal. Its own atoms' chemical potentials are on average 0.10 eV higher than those that are used, and one element's may be many times that, which could shift a limit either way.", "p-type limit: not settled, since the whole cell rearranged around one form of In on Se (3+), which might pin first. The structures that did settle put it at −0.13 eV or more, counted from the valence-band top into the gap. Only with the Fermi level at that value would As on In (+, spin 1/2) cost nothing. This is with chemical potentials, counted from the elements at 0 K, of −1.68 eV for In, −0.34 eV for As and 0.00 eV for Se, in equilibrium with elemental Se, solid As₂Se₃ from the Materials Project and solid In₂Se₃ (structure by analogy). The limit depends on how stable solid In₂Se₃ really is, for which only a predicted structure was used.", "In that growth, with the Fermi level at the valence-band top, the formation energies, in the order in which the donors would pin it, are 0.13 eV for As on In (+, spin 1/2), 0.47 eV for the Se vacancy (2+), 0.52 eV for As on In (2+), 0.27 eV for Se on In (+), 1.11 eV for interstitial As (3+), 1.32 eV for interstitial In (3+), 0.90 eV for interstitial As (2+, spin 1/2), 0.65 eV for Se on As (+), 2.00 eV for In on Se (3+), 1.38 eV for interstitial In (2+, spin 1/2), 1.98 eV for In on Se (2+, spin 1/2), 1.01 eV for the Se vacancy (+, spin 1/2), 1.16 eV for interstitial In (+) and 1.75 eV for In on Se (+). Where a defect costs more at a greater charge, by these energies it never takes that charge with the Fermi level in the gap. As on In (+, spin 1/2) has 5 Se at 2.39 to 2.67 Å, where In had 5 Se at 2.64 to 2.71 Å, and lies 0.3 Å off the site.", "n-type limit: 0.03 eV, counted from the conduction-band bottom into the gap. With the Fermi level there, interstitial Se (2−) costs nothing. By HSE06's edges that is too near the edge to tell whether n-type doping is hindered. This is with chemical potentials, counted from the elements at 0 K, of −1.34 eV for In, 0.00 eV for As and −0.23 eV for Se, in equilibrium with elemental As, solid As₂Se₃ from the Materials Project and solid In₂Se₃ (structure by analogy).", "In that growth, with the Fermi level at the conduction-band bottom, the formation energies, in the order in which the acceptors would pin it, are −0.07 eV for interstitial Se (2−), 0.88 eV for the Se vacancy (2−), 1.53 eV for the As vacancy (3−), 0.53 eV for As on Se (−), 1.74 eV for the In vacancy (3−), 1.25 eV for the As vacancy (2−, spin 1/2), 1.88 eV for In on Se (3−), 0.63 eV for interstitial Se (−, spin 1/2), 1.28 eV for In on Se (2−, spin 1/2), 1.34 eV for In on As (2−), 1.37 eV for the In vacancy (2−, spin 1/2), 0.71 eV for In on As (−, spin 1/2), 0.79 eV for In on Se (−) and 0.94 eV for the Se vacancy (−, spin 1/2). Where a defect costs more at a greater charge, by these energies it never takes that charge with the Fermi level in the gap. Interstitial Se (2−) has 4 As at 2.78 to 3.10 Å and 2 In at 2.90 Å.", "Interstitial As (5+), interstitial As (4+), Se on In (3+), Se on In (2+), In on Se (5+) and In on Se (4+) are left out, since each doesn't hold that charge here, and takes electrons from the valence band or from distant atoms. Whether a defect holds a charge was tested only in PBEsol or r²SCAN, so a state that is left out might be held with the Fermi level between r²SCAN's band edge and HSE06's. A hole or an electron in a wide orbital that is made of a band's own states is taken to move with that band's edge from r²SCAN to HSE06. The formation energies above include that change, which is 0.20 eV for interstitial Se (−, spin 1/2).", "The remaining notes are on the crystal's structure and ground state.", "In r²SCAN+rVV10, a gap as narrow as this crystal's is often half the real one, or less."]}, "run_times": {"this_property": ["Our DFT code, r²SCAN single point, 2 runs (10 atoms): 11 s (36 k-points) and 21 s (144 k-points) on 4 vCPUs (AMD EPYC).", "Our DFT code, r²SCAN single point with band energies, 2 runs (10 atoms, 81 k-points): 9 s (bands at 52 k-points) and 15 s (bands at 132 k-points) on 16 vCPUs (AMD EPYC).", "Our DFT code, r²SCAN single point with band energies, 3 runs (10 atoms, 81 k-points, bands at 10 k-points): 13 to 17 s each on 4 vCPUs (AMD EPYC), summing to 44 s.", "Our DFT code, HSE06 single point with band energies (10 atoms, 81 k-points, bands at 8 k-points): 4.2 min on 16 vCPUs (AMD EPYC).", "Our DFT code, r²SCAN single point with band energies (10 atoms, 81 k-points, bands at 4 k-points): 19 s on 4 vCPUs (Intel Xeon).", "Our DFT code, r²SCAN DFPT permittivity and Born charges with their ground state (10 atoms, 36 k-points): 2.7 min on 16 vCPUs (AMD EPYC).", "Our DFT code, r²SCAN DFPT Γ-point phonons with their ground state (10 atoms, 36 k-points): 16 min on 16 vCPUs (Intel Xeon).", "pydefect, finite-size charge corrections, 103 runs: 2 to 7 s each on 4 vCPUs, summing to 5.0 min.", "Its runs, timed or not, include those on the perfect crystal, and any on an element, but not those behind its hull of competing phases."]}}